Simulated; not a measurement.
{"formula": "LaMgGa2", "space_group": "Pnma", "property": "plasma frequency and Fermi velocity", "method": {"name": "r²SCAN", "program": "The DFT code and BoltzTraP2 26.3.1", "known_error": "In our tests on 28 metals, its plasma frequencies missed the measured ones by 13% in the median and were mostly too high, most of all in the magnets Fe and FeSn, at 1.7 and 2.6 times the measured."}, "notes": ["BoltzTraP2 interpolated the bands from 900 irreducible k-points. The sums over the Fermi surface are at 300 K, without spin–orbit coupling. The plasma frequency is Drude's, unscreened. All electrons are taken to have one mean free path λ, which isn't calculated. Correlations that make electrons heavier are left out."], "values": {"plasma_frequency_eV": 2.67, "rms_fermi_velocity_1e5_m_per_s": 3.9, "resistivity_times_mean_free_path_1e-16_ohm_m2": 29.6, "lowest_plasma_frequency_eV": 2.39, "highest_plasma_frequency_eV": 3.07, "resistivity_times_mean_free_path_along_best_axis_1e-16_ohm_m2": 21.8, "resistivity_times_mean_free_path_along_worst_axis_1e-16_ohm_m2": 37.0}, "structure": {"cell": {"a": 14.65, "b": 4.382, "c": 11.681}, "sites": [["La", "4c", 0.0577, 0.25, 0.2397], ["La", "4c", 0.3019, 0.25, 0.4652], ["Mg", "4c", 0.0601, 0.25, 0.5536], ["Mg", "4c", 0.3093, 0.25, 0.165], ["Ga", "4c", 0.0297, 0.25, 0.9645], ["Ga", "4c", 0.1115, 0.25, 0.7802], ["Ga", "4c", 0.2834, 0.25, 0.7533], ["Ga", "4c", 0.3673, 0.25, 0.9392]], "relaxed_in": "r²SCAN", "starting_structure": "a calculated one from the Alexandria database"}, "ground_state": {"method": "r²SCAN", "program": "dft", "energy_above_hull_meV_per_atom": 24, "magnetic_order": "none"}, "notes_on_the_results": {"notes": ["The plasma frequency is 3.07 eV along b, 2.49 along c and 2.39 along a, with a root mean square of 2.67. On their own k-mesh, these sums have 0.42 states per eV and atom at the Fermi level.", "The resistivity times λ is 21.8 × 10⁻¹⁶ Ω m² along b, 35.3 along c and 37.0 along a, with a harmonic mean of 29.6."]}, "run_times": {"this_property": ["r²SCAN single point with band energies, 9 runs (32 atoms, 72 k-points): from 34 s (bands at 28 k-points) to 6.7 min (bands at 320 k-points) on 16 vCPUs (Intel Xeon), summing to 29 min.", "BoltzTraP2, band interpolation and Boltzmann transport, 5 runs (32 atoms): from 3 s (16 bands, 28 irreducible k-points) to 8 s (16 bands, 900 irreducible k-points) on 4 vCPUs (Intel Xeon), summing to 23 s.", "Together these used 7.8 vCPU-hours."]}}